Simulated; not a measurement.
{"formula": "MnPd", "space_group": "P4/mmm", "property": "relaxed structure and ground state", "method": {"name": "r²SCAN", "program": "ABINIT 10.8.3", "in_general": "The crystal is relaxed with density functional theory in ABINIT, a plane-wave PAW code, using r²SCAN, a meta-GGA functional, with spin. DFT starts from a learned potential's guess (PET-MAD or PET-OMat) where that lies near the starting structure, and from the starting structure too where the guess goes far. A few collinear magnetic orders are tried wherever a moment survives, and the relaxation keeps the starting symmetry unless such an order lowers it. All this is at 0 K, for perfectly ordered crystals, without zero-point energy, spin–orbit coupling, a Hubbard U or long-range dispersion forces. ABINIT's PAW files are the JTH set, which was made with PBE.", "caveats": ["In our tests r²SCAN made most magnetic metals' net moments too large, a few by over half. A weak moment can be several times too large, and even a large one may not be real."]}, "notes": ["In our tests r²SCAN made most magnetic metals' net moments too large, a few by over half. A weak moment can be several times too large, and even a large one may not be real."], "structure": {"cell": {"a": 2.858, "c": 3.626}, "sites": [["Mn", "1a", 0, 0, 0], ["Pd", "1d", 0.5, 0.5, 0.5]], "relaxed_in": "r²SCAN", "starting_structure": "a calculated one from the Materials Project", "before_relaxation": {"space_group": "Pm-3m", "cell": {"a": 3.11}, "sites": [["Mn", "1a", 0, 0, 0], ["Pd", "1b", 0.5, 0.5, 0.5]]}}, "values": {"volume_Å3_per_atom": 14.81, "density_g_per_cm3": 9.05, "formation_energy_eV_per_atom": -0.534, "band_gap_eV": 0.0, "magnetic_order": "antiferromagnetic", "net_spin_moment_μB_per_formula_unit": 0.0, "largest_atomic_spin_moment_μB": 4.13}, "measured": ["Measured at an unlisted temperature: a = 2.877 Å and c = 3.585 Å (Philosophical Magazine, Serie 8 16, 1063, 1967; COD 1522067). The relaxed volume is 0.2% smaller."], "notes_on_the_results": {"notes": ["Relaxed MnPd: space group P4/mmm, 2 atoms in the primitive cell, 14.81 Å³ per atom, 9.05 g/cm³", "The crystal began in space group Pm-3m with 2 atoms in the primitive cell, and lost some of that symmetry.", "Neighbours: Mn has 8 Pd at 2.71 Å and 4 Mn at 2.86 Å [cuboctahedron]. Pd has 8 Mn at 2.71 Å and 4 Pd at 2.86 Å [cuboctahedron].", "Formation energy: −0.534 eV per atom, from antiferromagnetic δ-Mn (space group Im-3m, lower in r²SCAN than its usual form) and fcc Pd (space group Fm-3m, ferromagnetic in r²SCAN, unlike the real metal; the moments lower it by about 10 meV per atom).", "Magnetism: antiferromagnetic, with no net moment. Spins are opposed in all of the Mn–Mn pairs at 2.86 Å and in none at 3.63 Å. The spins form alternating (110) layers, 2.0 Å apart. The moments within atomic spheres, whose radii are about 0.4 of each atom's shortest bond and so grow with it, are Mn ±4.13 μB.", "This is the lowest state found from six collinear starts. On the structure relaxed from parallel spins, rougher runs with fewer k-points give the states these energies in meV per Mn, by the share of Mn–Mn pairs that are opposed: all at 3.12 Å, −15.5; parallel, 0; half at 3.12 Å, +2.3; this order (2/3 at 3.12 Å), +8.8. With each relaxed and with the full k-points, this state lies 164 meV per Mn below parallel spins. The order that is lowest in the list ends 147 meV per Mn above this one. The list leaves out further states, from +18.2 up.", "This order ends lower than in the list, after a relaxation that strains the crystal by up to 15.0%.", "Band gap (r²SCAN): none, so it is a metal. Its electrons could fill whole bands, but these overlap the next by at least 1.72 eV. The density of states at the Fermi level, averaged over about 0.1 eV, is 0.12 per eV per atom."]}, "run_times": {"this_calculation": ["ABINIT, r²SCAN single point, 10 runs (spin-polarised, light settings): from 37 s (2 atoms, 256 k-points) to 59 min (4 atoms, 864 k-points) on 16 vCPUs, summing to 94 min.", "The learned potential PET-OMat, finite-difference Hessian to precondition DFT's relaxation, 6 runs: from 6 s (2 atoms) to 10 s (4 atoms) on 4 vCPUs (AMD EPYC), summing to 52 s.", "ABINIT, r²SCAN relaxation, 6 runs (spin-polarised): from 5.8 min (2 atoms, 1,458 k-points, 6 steps) to 29 min (4 atoms, 320 k-points, 7 steps) on 16 vCPUs, summing to 95 min.", "ABINIT, r²SCAN single point with band energies (4 atoms, 1,728 k-points, bands at 183 k-points, spin-polarised): 7.3 min on 16 vCPUs (Intel Xeon).", "Together these used 52 vCPU-hours."]}}